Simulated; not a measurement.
{"material": "amorphous C₉₅H₅ at 2.440 g/cm³", "nominal_atomic_percent": {"C": 95.0, "H": 5.0}, "how_its_cells_were_made": "Learned potentials (NEPs) cooled 6 melts of about 105 atoms (starting temperature 4000 K) at 140 to 560 K/ps, at the stated density. Of several coolings of each, the amorphous one of lowest energy was annealed by the learned potential PET-MAD. The amorphous ones were 3 from NEP89. VASP, in r²SCAN+rVV10 without spin, then relaxed each glass's atoms at 0 K. Springs hindered gas molecules from forming while it was hot. The density is an input. So fast a quench leaves far more dangling bonds than a real film has, and the composition may really crystallise or unmix.", "cell": "Number 3 of 3. One cell's values scatter about the glass's.", "atoms_in_the_cell": {"C": 99, "H": 6}, "structure": {"method": "A learned potential's quench, last relaxed in r²SCAN+rVV10 by our DFT code.", "cubic_cell_side_angstrom": 9.335, "positions_angstrom": {"C": [[3.93, 2.2, 7.57], [1.41, 3.26, 8.65], [5.71, 9.32, 2.01], [8.23, 3.73, 6.06], [9.23, 5.72, 3.09], [7.0, 1.05, 3.47], [7.3, 3.16, 1.61], [4.0, 3.13, 5.4], [8.42, 3.06, 3.66], [7.4, 2.11, 4.24], [4.89, 3.31, 8.03], [1.75, 2.82, 2.39], [0.16, 3.22, 8.13], [7.19, 9.33, 0.05], [0.3, 0.03, 8.75], [8.26, 9.33, 8.48], [6.87, 6.25, 0.39], [6.3, 9.27, 7.19], [0.75, 0.57, 4.19], [8.28, 0.01, 5.89], [3.38, 8.78, 1.37], [6.9, 4.96, 3.27], [7.06, 0.11, 1.46], [5.72, 7.33, 5.71], [3.22, 2.36, 6.4], [2.21, 3.36, 0.19], [4.55, 4.62, 2.51], [0.16, 0.49, 5.58], [1.18, 0.83, 6.53], [1.17, 4.22, 6.13], [7.13, 3.1, 8.72], [8.74, 6.37, 7.46], [5.02, 3.47, 0.33], [1.43, 8.5, 4.04], [2.51, 6.44, 8.49], [0.78, 4.51, 4.86], [5.8, 6.3, 1.37], [8.33, 6.15, 0.57], [5.81, 5.44, 2.51], [4.64, 0.03, 1.13], [3.76, 1.05, 8.36], [8.5, 2.89, 9.06], [2.34, 2.59, 3.65], [8.17, 6.66, 5.14], [0.47, 8.82, 1.95], [1.4, 8.04, 2.8], [1.13, 5.32, 3.76], [3.96, 6.31, 9.01], [7.29, 6.28, 7.29], [2.44, 6.84, 7.18], [5.49, 8.62, 6.15], [9.23, 6.01, 1.74], [6.37, 3.14, 7.59], [2.36, 5.69, 3.31], [2.17, 1.58, 5.85], [0.03, 6.72, 6.24], [1.23, 6.23, 1.26], [2.31, 9.23, 0.51], [4.44, 4.49, 5.92], [4.66, 4.64, 7.28], [3.58, 7.85, 4.95], [0.01, 0.79, 2.74], [8.12, 5.46, 4.06], [3.58, 4.86, 3.69], [4.83, 0.83, 4.44], [4.51, 6.83, 5.05], [2.69, 3.31, 1.46], [4.98, 5.82, 8.14], [4.24, 9.11, 5.41], [3.27, 3.47, 4.16], [1.29, 0.5, 7.86], [2.11, 7.74, 5.07], [8.69, 4.15, 4.7], [6.41, 2.59, 5.14], [5.12, 2.12, 5.02], [2.19, 6.81, 2.27], [6.93, 3.26, 6.28], [4.12, 3.76, 1.49], [6.95, 6.62, 6.02], [6.01, 0.16, 8.57], [6.36, 3.28, 0.55], [4.44, 6.66, 0.95], [4.82, 0.5, 9.15], [0.22, 2.37, 2.32], [1.3, 6.28, 9.24], [2.53, 0.48, 8.58], [5.7, 0.5, 3.37], [7.7, 9.29, 7.15], [9.22, 6.26, 8.78], [1.86, 1.57, 4.49], [3.44, 7.42, 1.75], [7.33, 3.69, 2.87], [0.96, 9.09, 0.63], [6.37, 6.14, 8.38], [7.87, 0.6, 2.51], [0.03, 3.71, 6.84], [4.26, 5.44, 4.91], [1.46, 7.08, 6.15], [8.58, 2.75, 1.15]], "H": [[3.42, 7.12, 6.84], [7.6, 9.13, 5.09], [8.91, 8.2, 1.88], [8.19, 7.54, 4.5], [2.1, 4.45, 6.61], [3.58, 0.25, 6.11]]}}, "density": {"method": "It's an input.", "g_per_cm3": 2.44}, "pressure": {"method": "The static pressure at that density, in r²SCAN+rVV10 by our DFT code.", "known_error": "It was within 1.5 GPa of VASP's in 19 films. It depends on the quench, and isn't a prediction of a deposited film's stress.", "gpa": 4.3}, "thermal_conductivity": {"method": "Calculated by the harmonic theory of Allen and Feldman, in r²SCAN+rVV10 without spin, by our plane-wave PAW DFT code. That relaxed the cell's atoms again at its volume, to 0.003 eV/Å, and found its force constants by perturbation theory, at 500 eV and the k-point (¼, ¼, ¼). They were interpolated to 4×4×4 wavevectors. The long-ranged forces of the Born charges are left out in this cell, where the filled and empty levels at that k-point, which may be a defect's, lie within 0.5 eV, and the levels there are smeared by 0.05 eV. A mode's diffusivity sums its couplings to the others by the heat flux, and we gave that sum's delta function a Gaussian's standard deviation of 2.6 meV, which is four spacings of the lower half of the modes. The modes have Bose–Einstein statistics, and the structure is frozen at every temperature. Anharmonicity, the long free paths of sound waves, any electrons' heat and a film's interfaces are left out.", "known_error": "It failed its check, and can read far too low. For 17 films of silicon nitride, silicon and carbon at room temperature, it gave a median 0.7 of the measured value, and 0.4 to 1.0 for eight in ten. It told them apart no better than one constant does. Hydrogenated silicon came out at a third of the measured value, and a bulk diamond-like carbon at under a tenth. Three carbon films read 0.8 to 1.5 at room temperature, and 0.4 to 0.9 at 100 K.", "cautions": ["Some of these results are doubtful; see the notes after them."], "at_300_k_w_per_m_k": 1.89, "along_x_y_and_z_at_300_k_w_per_m_k": [2.5, 0.955, 2.21], "by_temperature_w_per_m_k": {"100 K": 0.491, "150 K": 0.886, "200 K": 1.27, "250 K": 1.6, "300 K": 1.89, "400 K": 2.32, "500 K": 2.6, "600 K": 2.8}, "notes_on_the_results": {"cautions": ["In this cell, halving or doubling the Gaussian changes the value at 100 K by 24%."]}}, "notes_on_the_results": {"remarks": ["3 of the 6 melts ended with crystallites or stacked layers, and are left out."]}, "run_times": ["r²SCAN+rVV10 relaxation, perturbation theory and Allen–Feldman sums in our DFT code (105 atoms): 334 s on 16 vCPUs (Intel Xeon)."]}